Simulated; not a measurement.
{"formula": "Sc2Rh4Pd2B", "space_group": "I4/mmm", "property": "Bader charges", "method": {"name": "r²SCAN, with Bader's analysis of the density", "program": "our DFT code", "known_error": "In our tests on over 100 crystals, our DFT code's and VASP's mean charges of an element differed by 0.01 e in the median, and by about 0.3 e at most, in perchlorates, where our DFT code's match a calculation with all the electrons."}, "notes": ["A Bader charge is not an oxidation state: in a salt it's usually smaller, and in an alloy it also counts how the atoms share the space.", "Our own script averages the atoms' charges, and gives any maximum of the density on a bond between two like atoms of a non-metal or metalloid to those atoms.", "Electrons between the atoms, as in an electride, count as an atom's unless the density has a maximum there."], "caution": "The crystal's structure or ground state is in some doubt; see the notes after the results.", "structure": {"cell": {"a": 5.677, "c": 8.003}, "sites": [["Sc", "4d", 0, 0.5, 0.25], ["Rh", "8h", 0.2561, 0.2561, 0], ["Pd", "4e", 0, 0, 0.2606], ["B", "2a", 0, 0, 0]], "relaxed_in": "r²SCAN", "starting_structure": "a calculated one from the Alexandria database"}, "values": {"mean_charges_e": {"Sc": 1.65, "Rh": -0.59, "Pd": -0.56, "B": 0.2}, "mean_basin_volumes_Å3": {"Sc": 9.9, "Rh": 17.4, "Pd": 16.9, "B": 5.8}}, "ground_state": {"method": "r²SCAN", "program": "our DFT code", "energy_above_hull_meV_per_atom": 23, "magnetic_order": "ferromagnetic", "kind_of_order_is_decided_in_this_method": false}, "notes_on_the_results": {"notes": ["The remaining notes are on the crystal's structure and ground state.", "The magnetic order is undecided, since the lowest states are too close to rank with confidence. DFT often gives a metal weak moments that the real one lacks, so this one's may not be real."]}, "run_times": {"this_property": ["Our DFT code, r²SCAN single point with Bader charges (9 atoms, 9×9×9 k-mesh, spin-polarised): 94 s on 4 vCPUs (AMD EPYC)."]}}